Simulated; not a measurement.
{"formula": "SrTiGe2O7", "space_group": "C2", "property": "lattice thermal conductivity", "of": {"temperature_K": 300}, "method": {"name": "the phonons' Boltzmann equation with three-phonon, four-phonon and isotope scattering, and wave-like tunnelling between branches, on forces from r²SCAN", "program": "The DFT code, phono3py 4.13 and FourPhonon 1.3, with our own scripts for the force constants", "known_error": "In our test of r²SCAN near 300 K on 44 crystals that are bonded in three dimensions, it lay typically 13% above single crystals' measured values and 50% above polycrystals', and one in ten was off by a factor of 2."}, "notes": ["The crystal is taken as perfectly ordered, and any mixing of its elements on one kind of site, as in a solid solution, would usually lower the conductivity, and greatly if their masses differ widely.", "The conductivity is a mean over directions, for the perfect lattice as it is at 0 K, whether or not that survives to this temperature.", "The force constants were fitted to the forces in 142 randomly displaced supercells, with Born charges found by perturbation theory with r²SCAN.", "The strongest bonds set the cubic forces' share, which says little of a loosely held atom.", "The carriers' medians are weighted by the heat that each mode carries, and that of the free path needn't be the product of the other two. These medians follow whichever modes still carry the heat, so more scattering can raise them.", "Branches are counted from the lowest at each wavevector.", "The phonons' mesh has 770 wavevectors, and a listed mode's share of the heat is that of all its equivalent wavevectors together. The modes nearest Γ also stand for the longer waves that the mesh misses, so their shares, and those of the lowest frequencies, depend on the mesh.", "Tunnelling between branches is in the conductivity, and is left out of the shares of the heat and of the medians.", "An element's sites are numbered in the order in which the structure lists them.", "Wavevectors q are in the reciprocal axes of the conventional cell.", "The remaining notes are on the crystal's structure and ground state.", "In a wide-gap oxide of Ti, V, Nb, Ta, Mo or W, the gap in r²SCAN is typically 0 to 15% below the measured edge of absorption, by our tests."], "values": {"conductivity_W_per_m_K": 3.4, "conductivity_by_axis_W_per_m_K": {"a": 3.5, "b": 2.7, "c": 3.9}, "principal_conductivities_W_per_m_K": [2.7, 3.2, 4.3], "isotopically_pure_conductivity_W_per_m_K": 3.4, "conductivity_in_100_nm_grains_W_per_m_K": 2.8, "conductivity_by_axis_within_one_100_nm_grain_W_per_m_K": {"a": 2.9, "b": 2.1, "c": 3.2}, "frequency_below_which_heat_is_carried_in_100_nm_grains_cm-1": {"50%": 96, "90%": 309}, "percent_of_heat_by_the_lowest_three_branches_in_100_nm_grains": 57, "lattice_thermal_diffusivity_mm2_per_s": 1.4, "isochoric_heat_capacity_MJ_per_m3_K": 2.39, "heat_carriers": {"median_free_path_nm": 13, "median_speed_km_per_s": 2.9, "median_lifetime_ps": 3.7, "percent_of_heat_capacity_that_carries_half_the_heat": 1.1}, "frequency_below_which_heat_is_carried_cm-1": {"50%": 74, "90%": 287}, "percent_of_heat_by_frequency_cm-1": {"0 to 50": 34, "50 to 100": 27, "100 to 150": 16, "150 to 200": 6, "200 to 250": 4, "250 to 300": 4, "300 to 350": 3, "350 to 400": 1, "over 400": 4}, "percent_of_heat_by_branch": {"1": 23, "2": 25, "3": 16, "4": 9, "5": 3, "6": 2, "7 to 33": 21}, "modes_that_carry_the_most_heat": [{"branch": 1, "at": "q = (0, 1/5, 1/11)", "equivalent_wavevectors": 4, "frequency_cm-1": 27, "speed_km_per_s": 2.6, "lifetime_ps": 37, "percent_of_heat": 2.1}, {"branch": 1, "at": "q = (1/7, 1/5, −1/11)", "equivalent_wavevectors": 4, "frequency_cm-1": 39, "speed_km_per_s": 3.9, "lifetime_ps": 18, "percent_of_heat": 2.1}, {"branch": 3, "at": "q = (0, 1/5, 0)", "equivalent_wavevectors": 2, "frequency_cm-1": 44, "speed_km_per_s": 5.4, "lifetime_ps": 13, "percent_of_heat": 2.1}, {"branch": 3, "at": "q = (0, 0, 1/11)", "equivalent_wavevectors": 2, "frequency_cm-1": 42, "speed_km_per_s": 6.5, "lifetime_ps": 12, "percent_of_heat": 2.1}, {"branch": 2, "at": "q = (0, 0, 1/11)", "equivalent_wavevectors": 2, "frequency_cm-1": 27, "speed_km_per_s": 4.0, "lifetime_ps": 30, "percent_of_heat": 1.9}, {"branch": 1, "at": "q = (0, 0, 1/11)", "equivalent_wavevectors": 2, "frequency_cm-1": 25, "speed_km_per_s": 4.0, "lifetime_ps": 28, "percent_of_heat": 1.9}, {"branch": 1, "at": "q = (1/7, 0, 0)", "equivalent_wavevectors": 2, "frequency_cm-1": 24, "speed_km_per_s": 3.6, "lifetime_ps": 33, "percent_of_heat": 1.9}, {"branch": 3, "at": "q = (1/7, 0, 0)", "equivalent_wavevectors": 2, "frequency_cm-1": 50, "speed_km_per_s": 7.1, "lifetime_ps": 7.8, "percent_of_heat": 1.7}], "heat_capacity_weighted_anharmonic_linewidth_percent_of_frequency": 2.6, "cubic_forces_at_classical_thermal_displacements_percent_of_harmonic": 15, "four_phonon_percent_of_heat_carrying_phonons_scattering": 12, "tunnelling_percent_of_conductivity": 12}, "structure": {"cell": {"a": 7.033, "b": 8.495, "c": 4.776, "beta": 98.83}, "sites": [["Sr", "2a", 0, 0, 0], ["Ti", "2a", 0, 0.5842, 0], ["Ge", "4c", 0.2214, 0.2637, 0.4328], ["O", "2b", 0, 0.1758, 0.5], ["O", "4c", 0.1222, 0.7705, 0.2539], ["O", "4c", 0.166, 0.4348, 0.2293], ["O", "4c", 0.2027, 0.6168, 0.7837]], "relaxed_in": "r²SCAN", "starting_structure": "a calculated one from the Alexandria database"}, "ground_state": {"method": "r²SCAN", "program": "dft", "energy_above_hull_meV_per_atom": 56, "magnetic_order": "none"}, "notes_on_the_results": {"notes": ["The direction of the lowest principal value lies along b.", "The conductivity would be 14% higher without four-phonon scattering, and unchanged in the relaxation-time approximation.", "Our own correction for the longest sound waves, which phono3py's mesh samples poorly, gives 11% of the conductivity.", "The grains' walls are taken to scatter every phonon. The conductivity in grains includes 0.43 W/(m K) of tunnelling, which was calculated again with the walls' scattering added to the modes' widths. The values by axis within one grain include tunnelling.", "Tunnelling isn't calculated again for the mean values without four-phonon scattering and with one isotope of each element, but is held at 0.43 W/(m K).", "By the fitted force constants, the lowest optical mode at Γ is 75 cm⁻¹, with 59% of its kinetic energy on Sr and 28% on O (16% on O2); and the lowest mode of the waves that double the cell, at q = (1/2, 1/2, 0), is 60 cm⁻¹, with 33% of its kinetic energy on O (13% on O4 and 11% on O2), 32% on Ge, 20% on Sr and 15% on Ti. A mode can be low because its atoms are heavy, so these shares needn't show which atom is held most loosely.", "A separate calculation of its harmonic spectrum, by frozen waves, found no imaginary mode at its own wavevectors."]}, "run_times": {"this_property": ["Drawing of randomly displaced supercells: 2 s on 4 vCPUs (AMD EPYC).", "r²SCAN single point, 52 runs: from 6 s (55 atoms, 2×2×2 k-mesh) to 16 s (55 atoms, 12 k-points) on 16 vCPUs (AMD EPYC), summing to 8.8 min.", "r²SCAN single point, 94 runs: from 10 s (44 atoms, 4 k-points) to 27 s (55 atoms, 6 k-points) on 4 vCPUs (AMD EPYC), summing to 28 min.", "r²SCAN DFPT permittivity and Born charges with their ground state (11 atoms, 75 k-points, further k-points of its own for the field's response): 9 s on 16 vCPUs (AMD EPYC).", "phono3py and FourPhonon, phonon Boltzmann transport with three-phonon scattering and randomly sampled four-phonon processes, after a fit of force constants to given forces (11 atoms, 770 three-phonon q-points): 6.9 min on 16 vCPUs (AMD EPYC).", "Together these used 6.1 vCPU-hours."]}}